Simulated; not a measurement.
{"formula": "Ca2CuAu2", "space_group": "Immm", "property": "orbital make-up of the electronic states", "method": {"name": "r²SCAN, with Löwdin's projections of the states", "program": "our DFT code", "known_error": "In our tests on 61 crystals, our DFT code and VASP agreed within 0.05 eV on a centre and 1 point on a share nine times in ten, but another choice of orbitals often changes a share by 10 to 60% of itself, and typically moves a centre by 0.1 eV, or by 0.3 for an early metal's d and 0.7 for a metal's p."}, "notes": ["Our DFT code projects the states on free atoms' orbitals, made orthogonal by Löwdin's method, and our own script averages over energy, so counts and shares are approximate.", "A shell's centre is the mean energy of the middle 80% of its filled states, over all its element's atoms, and its marks are the means around their 10% and 90% points. Its count includes its share of the bonds, so a formally empty shell has one too.", "Energies are from the Fermi level, and states are counted down to −12 eV. A shell may have gaps between its marks, so its centre is a mean and needn't be a level. Weight in a distant band can pull a mark far out, and the centre too.", "Densities of states are of both spins, and are converged to about 5%, except beside narrow peaks and in dips. Those at the Fermi level are averaged over about 0.1 eV, so beside a steep edge they take in its tail.", "The empty d shell of Ca is projected on for the shares, and not for the counts.", "The d shell of Ca is wide enough to take in part of the neighbours' states, so its weight at the Fermi level can be too high.", "These states are calculated without spin–orbit coupling, which would split Au 5d."], "caution": "Some of these results are doubtful; see the notes after them.", "structure": {"cell": {"a": 4.17, "b": 6.135, "c": 8.668}, "sites": [["Ca", "4i", 0, 0, 0.2971], ["Cu", "2b", 0, 0.5, 0.5], ["Au", "4g", 0, 0.2626, 0]], "relaxed_in": "r²SCAN", "starting_structure": "a calculated one from the Alexandria database"}, "values": {"filled_shells": {"Cu 3d": {"electrons_per_atom": 9.8, "centre_eV": -2.53, "lower_mark_eV": -3.8, "upper_mark_eV": -2.1}, "Au 5d": {"electrons_per_atom": 9.8, "centre_eV": -4.95, "lower_mark_eV": -5.6, "upper_mark_eV": -3.8}}, "states_at_the_fermi_level_per_eV_per_atom": 0.39, "mean_states_per_eV_per_atom_in_ranges_from_the_fermi_level": {"−1.5 to 0 eV": 0.35, "−0.3 to 0 eV": 0.42, "0 to 0.3 eV": 0.38, "0 to 1.5 eV": 0.58}, "shares_at_the_fermi_level_percent": {"Ca 3d": 40, "Au 5d": 5, "Cu 3d": 3, "the rest": 52}, "states_at_the_fermi_level_per_eV_per_atom_of_its_element": {"Ca 3d": 0.39, "Cu 3d": 0.067, "Au 5d": 0.052}}, "ground_state": {"method": "r²SCAN", "program": "our DFT code", "energy_above_hull_meV_per_atom": 82, "magnetic_order": "none"}, "notes_on_the_results": {"notes": ["Within 1.5 eV of the Fermi level the density of states, per eV and atom and averaged over about 0.1 eV, is highest (0.84) at +1.30 eV. Within 1.5 eV of the Fermi level it is lowest (0.28) at −1.20 eV.", "The rest of the states lies in shells that aren't named, such as most elements' outer s, or in no orbital, as between the atoms. At the Fermi level it is so large that the named shells are a poor description. Most metals' empty p shells aren't projected on, so their neighbours' counts and shares take in part of that weight."]}, "run_times": {"this_property": ["Our DFT code, r²SCAN single point with density of states, 2 runs (5 atoms, 10×10×10 k-mesh, 19×19×19 k-mesh for the density of states): 35 to 37 s each on 16 vCPUs (AMD EPYC).", "Of these, the runs added for the analysis of the shells (methods run: r²SCAN) used 9.9 vCPU-minutes.", "Of these, the runs added for the analysis of the Fermi level (methods run: r²SCAN) used 9.3 vCPU-minutes.", "A calculation may also rest on runs that weren't added for it."]}}